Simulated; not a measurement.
{"formula": "Ta4GaAlB2", "space_group": "P-6m2", "property": "relaxed structure and formation energy", "method": {"name": "r²SCAN", "program": "dft", "known_error": "On alloys and other crystals with few anions or none in our tests, it missed measured formation enthalpies by 0.05 eV per atom and volumes by 1.5% on average. Its competing phases and elements may have used any of our builds. Put on one zero, their energies agreed within 0.13 meV per atom in nine of ten, but about one magnetic run in fifty ended in another state."}, "notes": ["A learned potential took the relaxation's first steps, and DFT finished it. No distortion of lower symmetry was looked for, except any that an order of spins or orbitals brings, so the crystal may be unstable against one.", "The values with spin–orbit coupling rest on a further run, with no atom moved. All the others leave it out.", "The hull is built from a list of measured and predicted phases of these elements, in the same method. Most of those were relaxed by a learned potential and then loosely by DFT, which in a few left the potential's cell as it was.", "In our tests the cohesive energies of 22 transition metals missed by 0.4 eV per atom on average, and a compound carries its elements' errors in proportion.", "The states at the Fermi level are averaged over about 0.1 eV.", "A label such as Ta1 counts that element's sites, in the structure's order.", "Our list of phases has no other structure of this formula, so none was compared."], "values": {"formation_energy_eV_per_atom": -0.532, "energy_above_hull_meV_per_atom": 96, "cohesive_energy_eV_per_atom": 6.86, "band_gap_eV": 0.0, "states_at_fermi_level_per_eV_per_atom": 0.21, "unenhanced_sommerfeld_coefficient_mJ_per_K2_per_mol_of_atoms": 0.51, "density_g_per_cm3": 11.71, "volume_Å3_per_atom": 14.93, "magnetic_order": "none", "formation_energy_with_spin_orbit_eV_per_atom": -0.537, "band_gap_with_spin_orbit_eV": 0.0, "states_at_fermi_level_with_spin_orbit_per_eV_per_atom": 0.22, "dimensions_of_bonding": 3, "is_polar": false, "nearest_neighbours_Å": {"Ta–B": 2.22, "Ta–Ga": 2.81, "Ta–Al": 2.86}, "neighbours": {"Ta1": "3 B at 2.23 Å, 3 Al at 2.86 Å and 9 Ta (3 at 3.11 and 6 at 3.17 Å)", "Ta2": "3 B at 2.22 Å, 3 Ga at 2.81 Å and 9 Ta (3 at 3.11 and 6 at 3.17 Å)", "Ga": "6 Ta at 2.81 Å and 6 Ga at 3.17 Å [anticuboctahedron]", "Al": "6 Ta at 2.86 Å and 6 Al at 3.17 Å [anticuboctahedron]", "B": "6 Ta (3 at 2.22 and 3 at 2.23 Å) [BTa₆ octahedron]"}, "lowest_mixture_of_other_formulas": [{"formula": "TaB", "space_group": "Cmcm", "share_of_atoms": 0.417, "formation_energy_eV_per_atom": -0.884, "structure_is_from": "the Materials Project"}, {"formula": "Ta5Ga3B", "space_group": "P6_3/mcm", "share_of_atoms": 0.375, "formation_energy_eV_per_atom": -0.499, "structure_is_from": "the Materials Project"}, {"formula": "TaAl3", "space_group": "I4/mmm", "share_of_atoms": 0.133, "formation_energy_eV_per_atom": -0.369, "structure_is_from": "the Materials Project"}, {"formula": "Ta2Al", "space_group": "P4_2/mnm", "share_of_atoms": 0.075, "formation_energy_eV_per_atom": -0.302, "structure_is_from": "the Materials Project"}], "energy_above_that_mixture_meV_per_atom": 96}, "structure": {"cell": {"a": 3.173, "c": 13.695}, "sites": [["Ta", "2g", 0, 0, 0.3395], ["Ta", "2h", "1/3", "2/3", 0.1559], ["Ga", "1a", 0, 0, 0], ["Al", "1d", "1/3", "2/3", 0.5], ["B", "2i", "2/3", "1/3", 0.2472]], "relaxed_in": "r²SCAN", "before_relaxation": {"source": "a calculated one from the Open Quantum Materials Database", "space_group": "P-6m2", "cell": {"a": 3.188, "c": 13.772}, "sites": [["Ta", "2g", 0, 0, 0.3405], ["Ta", "2h", "1/3", "2/3", 0.1573], ["Ga", "1a", 0, 0, 0], ["Al", "1d", "1/3", "2/3", 0.5], ["B", "2i", "2/3", "1/3", 0.2485]]}}, "notes_on_the_results": {"notes": ["The formation energy is relative to bcc Ta, α-Ga, fcc Al and α-rhombohedral B.", "No lower state came from starting with parallel spins.", "Its electrons could fill whole bands, but these overlap the next by at least 1.49 eV."]}, "run_times": {"relaxation_and_ground_state": ["The learned potential PET-MAD, first guess at the structure, which DFT may not use (8 atoms): 12 s on 4 vCPUs (AMD EPYC).", "r²SCAN single point, 5 runs (8 atoms): from 7 s (363 k-points, light settings) to 19 s (1,024 k-points) on 4 vCPUs, summing to 64 s.", "r²SCAN relaxation (8 atoms, 432 k-points, 5 steps): 9 s on 4 vCPUs (AMD EPYC).", "r²SCAN relaxation (8 atoms, 1,024 k-points, 4 steps): 12 s on 16 vCPUs (AMD EPYC).", "r²SCAN single point with band energies (8 atoms, 432 k-points, bands at 164 k-points): 15 s on 4 vCPUs (AMD EPYC).", "r²SCAN single point with density of states (8 atoms, 243 k-points, 1,944-point k-mesh for the density of states): 18 s on 4 vCPUs (AMD EPYC).", "r²SCAN+SOC single point with density of states (8 atoms, 243 k-points, 1,944-point k-mesh for the density of states): 13 s on 16 vCPUs (AMD EPYC).", "Together these used 15 vCPU-minutes."]}}